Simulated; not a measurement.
{"formula": "MgGe(PO4)2", "space_group": "C2/m", "property": "spin–orbit splittings at the band edges", "method": {"name": "r²SCAN with spin–orbit coupling", "program": "dft", "known_error": "In our tests on 11 semiconductors with no atom heavier than tellurium, r²SCAN's split-off energies were typically 5% under the measured ones (in Carrier and Wei, arXiv:cond-mat/0403409), while its gaps are usually too narrow, and its spin splittings have had only one test against measurement (Sakano et al., arXiv:1205.3005)."}, "notes": ["The bands, and so the gap, were made self-consistent with spin–orbit coupling, with no atom moved.", "The crystal has an inversion, which with time reversal keeps every level twofold, so no band's spins are split.", "Coordinates of k are in the reciprocal axes of the conventional cell.", "The remaining notes are on the crystal's structure and ground state.", "The gap in r²SCAN is typically 20 to 30% too narrow, by our tests."], "structure": {"cell": {"a": 7.677, "b": 5.141, "c": 6.363, "beta": 91.11}, "sites": [["Mg", "2a", 0, 0, 0], ["Ge", "2c", 0, 0, 0.5], ["P", "4i", 0.3489, 0, 0.2656], ["O", "4i", 0.2349, 0, 0.4608], ["O", "4i", 0.2527, 0, 0.0609], ["O", "8j", 0.0312, 0.2522, 0.7204]], "relaxed_in": "r²SCAN", "starting_structure": "a calculated one, made by putting other elements into a structure from the Materials Project or the Crystallography Open Database and relaxing it with the learned potential PET-OMat"}, "values": {"r²SCAN_gap_without_the_coupling_eV": 4.32, "r²SCAN_gap_with_the_coupling_eV": 4.32, "valence_top_at": "zone-boundary point k = (1, 0, 0)", "conduction_bottom_at": "Γ", "valence_spin_splitting_meV": 0, "valence_spin_splitting_coefficient_α_eV_Å": 0, "conduction_spin_splitting_meV": 0, "conduction_spin_splitting_coefficient_α_eV_Å": 0}, "ground_state": {"method": "r²SCAN", "program": "dft", "energy_above_hull_meV_per_atom": 29, "magnetic_order": "none"}, "notes_on_the_results": {"notes": ["Without the coupling, neither edge is a threefold level that lies clear of the other bands, so no split-off energy is given."]}, "run_times": {"this_property": ["r²SCAN+SOC single point with band energies (12 atoms, 75 k-points, with a search for the band edges over many further k-points): 10 s on 16 vCPUs (AMD EPYC)."]}}